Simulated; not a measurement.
{"formula": "Ba3(BO3)2", "space_group": "R-3c", "property": "refractive index and optical absorption", "method": {"name": "r²SCAN by independent particles, moved to HSE06's gap, without excitons, local fields, phonons or spin–orbit coupling", "program": "dft", "known_error": "In our tests on 54 crystals with direct gaps over 1.2 eV, it missed the refractive index measured below the gap by 3% on average, while Abbe numbers were about a quarter too high, and absorption near the edge was often only half the measured."}, "notes": ["Local fields, which are strong in a molecule or a molecular ion, would lower the index most along its bonds, and can halve the birefringence.", "The onsets share the error of HSE06's gap. In our tests on 19 crystals other than halides to which it gave over 6 eV, HSE06 missed the measured gap, mostly an edge of absorption, by 0.65 eV on average, and was usually too narrow.", "The remaining notes are on the crystal's structure and ground state.", "The gap in r²SCAN is typically 20 to 30% too narrow, by our tests."], "caution": "The crystal's structure or ground state is in some doubt; see the notes after the results.", "values": {"refractive_index_at_long_wavelengths": 1.74, "electronic_permittivity": 3.03, "refractive_index_at_589_nm": 1.76, "refractive_index_at_589_nm_by_polarisation": {"across c": 1.8, "along c": 1.69}, "birefringence_at_long_wavelengths": 0.097, "birefringence_at_589_nm": 0.102, "abbe_number": 54, "onset_of_direct_absorption_at_1_per_μm_eV": 6.24, "onset_above_band_gap_eV": 0.22, "onset_of_direct_absorption_at_10_per_μm_eV": 6.81, "direct_absorption_at_589_nm_per_μm": 0, "efficiency_of_an_ideal_solar_cell_0.5_μm_thick_by_direct_absorption_percent": 0.0}, "measured": ["Measured on Ba3(BO3)2 (phase not stated): refractive index 1.768 (at 589 nm, greatest principal value).", "Measured on Ba3(BO3)2 (phase not stated): refractive index 1.756 (at 589 nm, least principal value)."], "structure": {"cell": {"a": 9.518, "c": 13.515}, "sites": [["Ba", "18e", 0.3487, 0, 0.25], ["B", "12c", 0, 0, 0.114], ["O", "36f", 0.0059, 0.1491, 0.3864]], "relaxed_in": "r²SCAN", "starting_structure": "a calculated one from the Materials Project"}, "ground_state": {"method": "r²SCAN", "program": "dft", "energy_above_hull_meV_per_atom": 7, "magnetic_order": "none"}, "notes_on_the_results": {"notes": ["Every transition is moved up by 1.10 eV, which makes the least direct gap 6.08 eV, as in HSE06. The band gap in HSE06 is 6.02 eV, and without phonons nothing is absorbed between the two.", "The transition across r²SCAN's least direct gap, at Γ, is forbidden or nearly so: its Kane energy 2|p|²/m is under 0.01 eV. The first transition at that point whose mean Kane energy is 1 eV or more lies 0.46 eV higher.", "Some polarisation reaches 1 per μm at 6.23 eV, and at 6.69 eV all of them do, a spread of 0.46 eV. By axis, it is first reached at 6.23 eV across c and 6.69 eV along c.", "Up to 13 eV, the mean ε₂, smoothed, has peaks of 4.0 at 9.2 eV and 3.3 at 11.3 eV.", "The remaining notes are on the crystal's structure and ground state.", "The crystal lies 7 meV per atom above another structure of this formula, one from our own calculations in space group C2/c."]}, "run_times": {"this_property": ["HSE06 single point with band energies (22 atoms, 3×3×3 k-mesh, bands at 6 k-points): 19 s on 16 vCPUs (AMD EPYC).", "r²SCAN single point with independent-particle optics, 2 runs (22 atoms, 50 k-points): 17 s (1 k-point for the optics, 75 empty bands) and 23 min (103 empty bands) on 4 vCPUs (AMD EPYC).", "Together these used 98 vCPU-minutes."]}}